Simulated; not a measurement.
{"formula": "Tl4HgBr6", "space_group": "P4/mnc", "property": "phonon spectrum", "method": {"name": "harmonic phonons by finite displacements in r²SCAN+rVV10", "program": "The DFT code for the forces and phonopy 4.13 for the interpolation, with our own scripts for the force constants and sums", "known_error": "In our tests of r²SCAN on insulators without moments, the highest optical frequency at Γ, without any longitudinal shift, was typically 1.3% from the measured one (91 crystals) and the entropy at 298 K 1.2% (62), with nine in ten within about 6 and 4%, but one soft polar mode was 30% too low."}, "notes": ["The force constants are from frozen waves at 6 distinct wavevectors, on a superlattice that is at least 17 Å across.", "The LO–TO splitting is from Born charges and ε∞ found by perturbation theory with r²SCAN.", "The optical frequencies at Γ are without the shift of the longitudinal modes.", "The sums over the modes are given whether or not the crystal survives to each temperature, and leave out anharmonicity and thermal expansion.", "An instability between the calculated wavevectors could be missed, as could a weak one to a uniform strain.", "The Debye temperature is that of a Debye spectrum with the same mean frequency, and can lie far from the usual one, which rests on the sound waves.", "The dispersion's lines are in the reciprocal axes of the conventional cell, and run from Γ up to the wave that doubles the primitive cell. A point with * is interpolated, which is least sure for the lowest branches, and can make a real mode imaginary. At ζ = 0 the longitudinal modes have their shift for that direction.", "The vibrations are calculated without spin–orbit coupling, which can shift them with such heavy atoms.", "The remaining notes are on the crystal's structure and ground state.", "Without spin–orbit coupling, the gap in r²SCAN+rVV10 of a halide of Tl or Pb is typically about 10% too narrow."], "values": {"has_imaginary_modes": false, "highest_frequency_cm-1": 214, "optical_frequencies_at_gamma_cm-1": [20, 20, 24, 24, 27, 27, 28, 31, 31, 32, 35, 37, 38, 39, 39, 39, 40, 41, 44, 44, 45, 50, 51, 54, 54, 56, 59, 59, 66, 66, 66, 68, 69, 70, 70, 70, 74, 74, 75, 75, 75, 76, 77, 78, 80, 80, 83, 83, 83, 84, 91, 91, 93, 93, 94, 103, 103, 105, 110, 158, 159, 208, 209], "highest_longitudinal_frequency_at_gamma_cm-1": 212, "frequencies_at_zone_boundary_cm-1": {"X": [20, 20, 21, 21, 24, 24, 27, 27, 30, 30, 31, 31, 32, 32, 34, 34, 38, 38, 40, 40, 41, 41, 45, 45, 48, 48, 52, 52, 58, 58, 64, 64, 68, 68, 69, 69, 72, 72, 73, 73, 75, 75, 77, 77, 79, 79, 80, 80, 84, 84, 86, 86, 87, 87, 93, 93, 100, 100, 102, 102, 112, 112, 159, 159, 208, 208], "Z": [20, 20, 20, 20, 24, 24, 24, 24, 31, 31, 33, 33, 33, 33, 33, 33, 37, 37, 41, 41, 46, 46, 51, 51, 51, 51, 51, 51, 57, 57, 64, 64, 64, 64, 71, 71, 71, 71, 74, 74, 75, 75, 76, 76, 76, 76, 82, 82, 84, 84, 87, 87, 87, 87, 94, 94, 99, 99, 99, 99, 110, 110, 155, 155, 214, 214], "R": [21, 21, 24, 24, 24, 24, 27, 27, 28, 28, 30, 30, 32, 32, 32, 32, 39, 39, 42, 42, 44, 44, 48, 48, 52, 52, 54, 54, 57, 57, 64, 64, 67, 67, 67, 67, 69, 69, 74, 74, 75, 75, 75, 75, 79, 79, 80, 80, 83, 83, 83, 83, 91, 91, 94, 94, 97, 97, 102, 102, 106, 106, 154, 154, 213, 213], "M": [21, 21, 21, 21, 24, 24, 25, 25, 27, 27, 32, 32, 35, 35, 35, 35, 36, 36, 38, 38, 45, 45, 48, 48, 49, 49, 50, 50, 56, 56, 65, 65, 66, 66, 68, 68, 72, 72, 74, 74, 76, 76, 78, 78, 79, 79, 80, 80, 82, 82, 84, 84, 87, 87, 95, 95, 99, 99, 102, 102, 113, 113, 158, 158, 208, 208], "A": [23, 23, 23, 23, 27, 27, 27, 27, 27, 27, 28, 28, 32, 32, 34, 34, 39, 39, 40, 40, 40, 40, 52, 52, 53, 53, 53, 53, 58, 58, 68, 68, 68, 68, 71, 71, 71, 71, 73, 73, 74, 74, 75, 75, 76, 76, 81, 81, 81, 81, 82, 82, 90, 90, 90, 90, 92, 92, 107, 107, 107, 107, 154, 154, 212, 212]}, "dispersion_cm-1": {"(ζ, 0, 0)": {"ζ = 0": [0, 0, 0, 20, 20, 24, 25, 27, 28, 29, 31, 31, 32, 35, 37, 38, 39, 39, 39, 40, 41, 44, 44, 45, 50, 51, 54, 56, 57, 59, 65, 66, 66, 68, 69, 70, 70, 70, 73, 73, 75, 75, 75, 76, 77, 78, 80, 80, 83, 83, 83, 84, 90, 91, 93, 93, 94, 103, 103, 105, 110, 116, 158, 159, 208, 209], "ζ = 1/4*": [12, 12, 19, 21, 21, 25, 25, 27, 28, 29, 31, 31, 32, 35, 35, 36, 36, 38, 39, 41, 42, 42, 45, 47, 49, 50, 51, 54, 58, 59, 63, 65, 68, 69, 69, 70, 70, 71, 72, 73, 74, 74, 76, 78, 78, 79, 79, 81, 82, 83, 84, 85, 89, 91, 92, 94, 95, 102, 103, 104, 110, 115, 158, 159, 208, 208], "ζ = 1/2": [20, 20, 21, 21, 24, 24, 27, 27, 30, 30, 31, 31, 32, 32, 34, 34, 38, 38, 40, 40, 41, 41, 45, 45, 48, 48, 52, 52, 58, 58, 64, 64, 68, 68, 69, 69, 72, 72, 73, 73, 75, 75, 77, 77, 79, 79, 80, 80, 84, 84, 86, 86, 87, 87, 93, 93, 100, 100, 102, 102, 112, 112, 159, 159, 208, 208]}, "(ζ, ζ, 0)": {"ζ = 0": [0, 0, 0, 20, 20, 24, 25, 27, 28, 29, 31, 31, 32, 35, 37, 38, 39, 39, 39, 40, 41, 44, 44, 45, 50, 51, 54, 56, 57, 59, 65, 66, 66, 68, 69, 70, 70, 70, 73, 73, 75, 75, 75, 76, 77, 78, 80, 80, 83, 83, 83, 84, 90, 91, 93, 93, 94, 103, 103, 105, 110, 116, 158, 159, 208, 209], "ζ = 1/4*": [14, 16, 21, 23, 24, 25, 26, 27, 28, 30, 31, 32, 32, 32, 35, 35, 36, 38, 39, 40, 42, 43, 46, 47, 49, 49, 51, 53, 58, 59, 63, 65, 66, 69, 71, 71, 71, 71, 72, 73, 74, 74, 76, 77, 79, 79, 80, 82, 82, 82, 85, 86, 89, 90, 92, 94, 97, 101, 102, 104, 111, 115, 158, 159, 208, 208], "ζ = 1/2": [21, 21, 21, 21, 24, 24, 25, 25, 27, 27, 32, 32, 35, 35, 35, 35, 36, 36, 38, 38, 45, 45, 48, 48, 49, 49, 50, 50, 56, 56, 65, 65, 66, 66, 68, 68, 72, 72, 74, 74, 76, 76, 78, 78, 79, 79, 80, 80, 82, 82, 84, 84, 87, 87, 95, 95, 99, 99, 102, 102, 113, 113, 158, 158, 208, 208]}, "(0, 0, ζ)": {"ζ = 0": [0, 0, 0, 20, 20, 24, 24, 27, 27, 28, 31, 31, 32, 36, 37, 38, 39, 39, 39, 40, 41, 44, 44, 45, 50, 52, 54, 54, 56, 59, 59, 66, 66, 66, 68, 70, 70, 70, 73, 73, 75, 75, 75, 76, 77, 78, 80, 80, 83, 83, 83, 84, 91, 91, 93, 93, 94, 103, 103, 105, 110, 111, 158, 159, 209, 212], "ζ = 1/4*": [12, 12, 19, 21, 21, 24, 24, 26, 26, 29, 32, 32, 32, 35, 35, 35, 37, 39, 41, 41, 42, 47, 47, 47, 49, 54, 54, 54, 55, 60, 60, 62, 65, 65, 69, 70, 70, 73, 73, 74, 75, 75, 76, 77, 79, 79, 79, 80, 82, 83, 85, 85, 89, 89, 90, 95, 95, 102, 102, 106, 107, 111, 156, 157, 211, 213], "ζ = 1/2": [20, 20, 20, 20, 24, 24, 24, 24, 31, 31, 33, 33, 33, 33, 33, 33, 37, 37, 41, 41, 46, 46, 51, 51, 51, 51, 51, 51, 57, 57, 64, 64, 64, 64, 71, 71, 71, 71, 74, 74, 75, 75, 76, 76, 76, 76, 82, 82, 84, 84, 87, 87, 87, 87, 94, 94, 99, 99, 99, 99, 110, 110, 155, 155, 214, 214]}}, "density_of_states": {"bin_width_cm-1": 20, "percent_of_modes": [2, 26, 17, 25, 17, 6, 0, 3, 0, 0, 3]}, "mean_frequency_cm-1": 67, "mean_frequency_by_element_cm-1": {"Tl": 42, "Hg": 61, "Br": 86}, "debye_temperature_of_the_mean_frequency_K": 129, "widest_gap_cm-1": 49, "branch_groups": [{"branches": 62, "range_cm-1": [0, 116], "kinetic_energy_percent": {"Br": 53, "Tl": 39}}, {"branches": 2, "range_cm-1": [154, 159], "kinetic_energy_percent": {"Br": 100}}, {"branches": 2, "range_cm-1": [208, 214], "kinetic_energy_percent": {"Br": 60, "Hg": 39}}], "zero_point_energy_meV_per_atom": 12.5, "vibrational_free_energy_meV_per_atom": {"50 K": 9, "100 K": -3, "200 K": -45, "298 K": -98, "600 K": -307, "1000 K": -643}, "vibrational_entropy_J_per_K_mol_atoms": {"50 K": 16.4, "100 K": 30.8, "200 K": 47.2, "298 K": 57.0, "600 K": 74.3, "1000 K": 87.0}, "isochoric_heat_capacity_J_per_K_mol_atoms": {"50 K": 18.3, "100 K": 22.7, "200 K": 24.3, "298 K": 24.7, "600 K": 24.9, "1000 K": 24.9}, "isochoric_specific_heat_at_298_K_J_per_g_K": 0.181, "mean_on_site_force_constant_N_per_m": {"Tl": 25, "Hg": 88, "Br": 40}, "rms_displacement_along_one_axis_at_298_K_Å": {"Tl": 0.185, "Hg": 0.185, "Br": 0.153}, "rms_displacement_along_one_axis_at_0_K_Å": {"Tl": 0.049, "Hg": 0.048, "Br": 0.054}, "rms_displacement_by_axis_at_298_K_Å": {"Tl": {"c": 0.201, "perpendicular to c": 0.176}, "Hg": {"c": 0.138, "perpendicular to c": 0.204}, "Br": {"c": 0.149, "perpendicular to c": 0.156}}}, "structure": {"cell": {"a": 8.805, "c": 8.795}, "sites": [["Tl", "8g", 0.1457, 0.6457, 0.25], ["Hg", "2a", 0, 0, 0], ["Br", "4e", 0, 0, 0.2899], ["Br", "8h", 0.1443, 0.3199, 0]], "relaxed_in": "r²SCAN+rVV10", "starting_structure": "a measured one from the Crystallography Open Database"}, "ground_state": {"method": "r²SCAN+rVV10", "program": "dft", "energy_above_hull_meV_per_atom": 0, "magnetic_order": "none"}, "notes_on_the_results": {"notes": ["The zone's boundary is listed only where a wave doubles the cell. The softest mode there has 79% of its kinetic energy on Tl and 15% on Br, and moves the atoms mostly along c. Tl moves furthest."]}, "run_times": {"this_property": ["r²SCAN+rVV10 single point (22 atoms, 32 k-points): 26 s on 4 vCPUs (AMD EPYC).", "r²SCAN+rVV10 single point, 47 runs: from 14 s (22 atoms, 32 k-points) to 60 s (44 atoms, 16 k-points) on 16 vCPUs (AMD EPYC), summing to 28 min.", "r²SCAN DFPT permittivity and Born charges with their ground state (22 atoms, 3×3×3 k-mesh, further k-points of its own for the field's response): 49 s on 16 vCPUs (AMD EPYC).", "phonopy, phonon spectrum and thermal properties from given force constants (22 atoms): 4 s on 4 vCPUs (AMD EPYC).", "phonopy, phonon density of states from given force constants (22 atoms): 2 s on 4 vCPUs (AMD EPYC).", "phonopy, phonon dispersion from given force constants (22 atoms): 2 s on 4 vCPUs (AMD EPYC).", "Together these used 7.7 vCPU-hours."]}}